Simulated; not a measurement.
{"formula": "Ba3Pt2ZrO9", "space_group": "P6_3/mmc", "property": "large polarons", "method": {"name": "r²SCAN, by Fröhlich's model and Feynman's solution of it, from the band masses, the Born charges and the vibrations at Γ", "program": "dft", "known_error": "In our tests on six simple semiconductors and halides, the electrons' coupling lay within 20% of the value that follows from measurements in five (listed by Devreese, arXiv:cond-mat/0004497) and was half of it in CuCl (whose measured phonon we took from memory), and holes, edges of d or f bands and compounds of Pb, Bi or Po weren't tested."}, "notes": ["Spin–orbit coupling is left out. Where an edge is made of the levels of Pt, other than s levels, it can change that carrier's mass severalfold, and the other values change with the mass.", "Masses are in electron masses, at the polar phonons' energy from each band edge, and α is the Fröhlich coupling. The model leaves out short-range forces, which can trap a carrier whatever its α.", "The remaining notes are on the crystal's structure and ground state.", "In our tests on compounds of Rh, Ir, Pd, Pt or Au with oxygen or a halogen, the gap in r²SCAN was typically 30 to 50% narrower than HSE06's, which may itself be too wide.", "With spin–orbit coupling a gap in r²SCAN is usually too narrow, so it needn't be nearer the real one than the gap without."], "caution": "The crystal's structure or ground state is in some doubt; see the notes after the results.", "values": {"electron_frohlich_coupling": null, "electron_polaron_binding_meV": null, "electron_polaron_mass_m_e": null, "hole_frohlich_coupling": 4.37, "hole_polaron_binding_meV": 211, "hole_polaron_mass_m_e": 8.8, "mean_longitudinal_polar_phonon_meV": 45}, "structure": {"cell": {"a": 5.809, "c": 14.701}, "sites": [["Ba", "2b", 0, 0, 0.25], ["Ba", "4f", "1/3", "2/3", 0.0907], ["Pt", "4f", "1/3", "2/3", 0.6575], ["Zr", "2a", 0, 0, 0], ["O", "6h", 0.516, 0.032, 0.25], ["O", "12k", 0.1686, 0.3372, 0.5805]], "relaxed_in": "r²SCAN", "starting_structure": "a guess, made by putting other elements into another crystal's structure, and relaxing or resizing it with learned potentials"}, "ground_state": {"method": "r²SCAN", "program": "dft", "energy_above_hull_meV_per_atom": 0, "magnetic_order": "none"}, "notes_on_the_results": {"notes": ["ε∞ is 5.16 and ε₀ is 20.4, and 1/ε∞ − 1/ε₀, as a mean over directions, is 0.145. The longitudinal polar modes that screen most lie between 17 and 94 meV. One mean stands for them only roughly.", "Electrons, at M: the conductivity mass is 2.0, and α uses ⟨√m⟩² = 2.8. Summed over the polar modes, α is 4.50, and with a mean phonon of 45 meV the length √(ħ/2mω) is 5.5 Å. The polaron is bound by 219 meV, and its mass is 12. With the band's anisotropy, the coupling adds to the polaron's mass, to first order, as α = 6.21 would in a round band. By direction and band, the masses run from about 1.0 to 20 or more, so one mass stands for them only roughly. The polaron's mass is unsure, since at so strong a coupling it rises steeply with any error in α, and the carrier may trap itself. The conductivity mass and the polaron's mass are unsure, since they depend on how the band is interpolated and averaged between the calculated directions. None of these numbers for the electrons counts as a value, since in r²SCAN another valley at Γ, or a flat stretch of the band, lies within 0.05 eV of their edge, and the model leaves that out.", "Holes, at M: the conductivity mass is 2.7, and α uses ⟨√m⟩² = 2.7. Summed over the polar modes, α is 4.37, and with a mean phonon of 45 meV the length √(ħ/2mω) is 5.6 Å. The polaron is bound by 211 meV, and its mass is 8.8. By direction and band, the masses run from about 1.7 to 5.2 or more, so one mass stands for them only roughly. So heavy a carrier, with so short a length, may really be a small polaron, which this model doesn't describe.", "Each band within 0.12 eV of an edge is calculated out to 0.4 Å⁻¹ from it, and interpolated smoothly between the calculated directions. The conductivity mass is from the carriers' mean squared speed in those bands, by Boltzmann's weights. Their kT is set to two fifths of the phonons' energy, so that a parabolic band's current would be carried at that energy.", "For the coupling and the range of masses, a band is taken as a parabola in each direction, which understates α and the polaron's mass where it flattens further out. Where it doesn't reach the phonons' energy, the parabola is fitted where it comes nearest to that, and is rough. In the coupling, a split-off band counts by its Boltzmann factor at 300 K, or is left out if it's over 0.04 eV away and flat in some direction. A polaron's mass is the conductivity mass times the factor that Feynman's whole solution gives for the ellipsoid that best fits its band.", "The remaining notes are on the crystal's structure and ground state.", "The ground state's band edges weren't searched for again with spin–orbit coupling, so its gap with that may be too wide."]}, "run_times": {"this_property": ["r²SCAN DFPT Γ-point phonons, permittivity and Born charges with their ground state (30 atoms, 50 k-points, further k-points of its own for the field's response): 2.6 min on 16 vCPUs (Intel Xeon).", "r²SCAN single point with band energies (30 atoms, 32 k-points, bands at 49 k-points): 18 s on 16 vCPUs (Intel Xeon).", "r²SCAN single point with band energies, 3 runs (30 atoms, 32 k-points, bands at 3 k-points): 15 to 20 s each on 4 vCPUs (Intel Xeon), summing to 53 s.", "Together these used 50 vCPU-minutes."]}}